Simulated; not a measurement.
{"formula": "Co3O2F4", "space_group": "P2_1", "property": "altermagnetism and spin splitting", "method": {"name": "r²SCAN+U (U = 2.3 eV on Co)", "program": "dft", "known_error": "Its classing of a given order agreed with a second analysis for all 137 antiferromagnets in our tests, so it is as sure as the calculated order and structure."}, "notes": ["These values belong to the calculated collinear order, which may well not be the real one, and another order would have others.", "The remaining notes are on the crystal's structure and ground state.", "In our tests on five chlorides and bromides, the gap in r²SCAN with a U was up to 1.5 eV too narrow. We have tested no fluoride, whose gap may be several eV too narrow.", "r²SCAN+U can choose the wrong magnetic order, or give one to a crystal that really has none."], "caution": "Some of these results are doubtful; see the notes after them.", "structure": {"cell": {"a": 4.604, "b": 4.651, "c": 9.17, "beta": 90.65}, "sites": [["Co", "2a", 0.2044, 0, 0.4245], ["Co", "2a", 0.2615, 0.0402, 0.7549], ["Co", "2a", 0.2775, 0.0751, 0.0804], ["O", "2a", 0.0581, 0.225, 0.5878], ["O", "2a", 0.4397, 0.8827, 0.9046], ["F", "2a", 0.0421, 0.2755, 0.9097], ["F", "2a", 0.0585, 0.2445, 0.2615], ["F", "2a", 0.4526, 0.8663, 0.2614], ["F", "2a", 0.4589, 0.8323, 0.5805]], "relaxed_in": "r²SCAN+U (U = 2.3 eV on Co)", "starting_structure": "a calculated one from the Materials Project"}, "values": {"is_altermagnet": false, "largest_spin_moment_within_a_sphere_μB": 2.84, "best_other_order_less_best_altermagnet_meV_per_magnetic_atom": null}, "ground_state": {"method": "r²SCAN+U", "program": "dft", "energy_above_hull_meV_per_atom": 93, "magnetic_order": "antiferromagnetic", "kind_of_order_is_decided_in_this_method": false}, "notes_on_the_results": {"notes": ["In the calculated order, spins are opposed in all of the Co2–Co3 pairs at 2.99 Å and in none of the Co1–Co2 pairs at 3.04 Å. An element's sites are numbered as they come in the structure. The real crystal's pattern can be another.", "It isn't an altermagnet, since a translation takes one spin's atoms to the other's, which makes the two spins' bands the same at every k-point. Of the orders that were searched, the best altermagnet lies within 0.5 meV per Co of it, which is too close to rank. That compares the best order of each sort on the structure and k-points of the search's rougher runs, and so leaves out what each gains by relaxing.", "The remaining notes are on the crystal's structure and ground state.", "Another structure of this formula, one from the Materials Project in space group Pmn2_1, lies 14 meV per atom below the crystal.", "Against the structure on which the magnetic orders were first compared, the lowest one's relaxation strains the crystal by up to 1.7% and shifts atoms by up to 0.11 Å."]}}